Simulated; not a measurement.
{"formula": "LuNi", "space_group": "Pnma", "property": "Bader charges", "method": {"name": "r²SCAN, with Bader's analysis of the density", "program": "our DFT code", "known_error": "In our tests on over 100 crystals, our DFT code's and VASP's mean charges of an element differed by 0.01 e in the median, and by about 0.3 e at most, in perchlorates, where our DFT code's match a calculation with all the electrons."}, "notes": ["A Bader charge is not an oxidation state: in a salt it's usually smaller, and in an alloy it also counts how the atoms share the space.", "Our own script averages the atoms' charges, and gives any maximum of the density on a bond between two like atoms of a non-metal or metalloid to those atoms.", "Electrons between the atoms, as in an electride, count as an atom's unless the density has a maximum there."], "structure": {"cell": {"a": 6.919, "b": 4.011, "c": 5.31}, "sites": [["Lu", "4c", 0.1795, 0.25, 0.1317], ["Ni", "4c", 0.0361, 0.25, 0.6252]], "relaxed_in": "r²SCAN", "starting_structure": "a calculated one from the Materials Project"}, "values": {"mean_charges_e": {"Lu": 1.43, "Ni": -1.43}, "mean_basin_volumes_Å3": {"Lu": 16.0, "Ni": 20.9}}, "ground_state": {"method": "r²SCAN", "program": "our DFT code", "energy_above_hull_meV_per_atom": 0, "magnetic_order": "none"}, "run_times": {"this_property": ["Our DFT code, r²SCAN single point with Bader charges (8 atoms, 600 k-points): 50 s on 4 vCPUs (AMD EPYC)."]}}